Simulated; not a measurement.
{"formula": "La2Mg6Ag3", "space_group": "P-62m", "property": "magnetic ground state among collinear orders", "method": {"name": "r²SCAN", "program": "dft", "known_error": "On metals with no moment on V to Ni or in an f shell in our tests, it told rightly whether a magnet has a net moment or is an antiferromagnet in 4 of 7, gave moments to 7 of 18 that have no magnetic order, and made weak magnets' moments several times too large. Its competing phases and elements may have used any of our builds. Put on one zero, their energies agreed within 0.13 meV per atom in nine of ten, but about one magnetic run in fifty ended in another state."}, "notes": ["The moments are spins alone, and a site's is that within a sphere whose radius is about 0.4 of its atom's shortest bond."], "caution": "Some of these results are doubtful; see the notes after them.", "structure": {"cell": {"a": 8.589, "c": 4.305}, "sites": [["La", "2c", "1/3", "2/3", 0], ["Mg", "3f", 0.2023, 0, 0], ["Mg", "3g", 0.7074, 0, 0.5], ["Ag", "3g", 0.39, 0, 0.5]], "relaxed_in": "r²SCAN", "starting_structure": "a calculated one from the Alexandria database"}, "values": {"magnetic_order": "ferromagnetic", "kind_of_order_is_decided_in_this_method": false, "net_moment_μB_per_formula_unit": 0.46, "magnetisation_T": 0.02, "site_moments_μB": {"La": 0.05}, "spin_polarisation_at_fermi_level_percent": -7, "list_of_orders": [{"order": "parallel spins", "energy_meV_per_magnetic_atom": 0}, {"order": "no moments", "energy_meV_per_magnetic_atom": 5.1}]}, "ground_state": {"method": "r²SCAN", "program": "dft", "energy_above_hull_meV_per_atom": 100}, "notes_on_the_results": {"notes": ["By their coarse meshes of k-points, the list's energies can be several meV off.", "The polarisation is averaged over about 0.1 eV, and is negative since it favours the minority spin.", "The magnetic order is undecided, since the lowest states are too close to rank with confidence. One of them has no moments, and the values are for another. DFT often gives a metal weak moments that the real one lacks, so this one's may not be real.", "This is the lowest state found from six collinear starts. The list's distances and energies, per La, are from rougher runs with fewer k-points, on the structure relaxed from parallel spins. With the full k-points, and relaxed only where that promised a gain, the best other state lies 1.4 meV per La higher. Most of the moment lies outside the spheres of the atoms that count as magnetic, so these energies aren't couplings between those atoms' spins."]}}